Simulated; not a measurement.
{"formula": "MgRu2Sb2", "space_group": "I4/mmm", "property": "Mössbauer parameters", "of": {"nucleus": "99Ru"}, "method": {"name": "r²SCAN", "program": "dft", "known_error": "In our tests its isomer shifts missed 11 measured ones by 0.06 mm/s on average, of a range of 1.9."}, "notes": ["The parameters are for atoms at rest. Velocities are for the γ ray of 89.4 keV. The coupling is eQVzz, for the excited level's tabulated quadrupole moment Q of +231 mb (Stone, IAEA, INDC(NDS)-0833, 2021).", "The isomer shift is against Ru metal, from the density at the nucleus by a straight line that is fitted to the measured shifts of 11 sites. Four of those are complex ions, which we calculated in salts of our own choice. We haven't compared this nucleus's calculated couplings with measured ones.", "Spin–orbit coupling is left out, which can move the gradients at and beside Sb. In our tests it moved some heavy elements' by next to nothing, and Bi's in Bi₂Se₃ by over half."], "values": {"sites": {"Ru": {"isomer_shift_mm_per_s": -0.7, "quadrupole_coupling_mm_per_s": -0.03, "Vzz_1e21_V_per_m2": -0.41, "asymmetry": 0, "Vzz_axis": "along c"}}}, "structure": {"cell": {"a": 4.422, "c": 10.698}, "sites": [["Mg", "2a", 0, 0, 0], ["Ru", "4d", 0, 0.5, 0.25], ["Sb", "4e", 0, 0, 0.3694]], "relaxed_in": "r²SCAN", "starting_structure": "a guess, made by putting other elements into a known structure and scaling its cell"}, "ground_state": {"method": "r²SCAN", "program": "dft", "energy_above_hull_meV_per_atom": 311, "magnetic_order": "none"}, "notes_on_the_results": {"notes": ["By Löwdin's projections, Ru's d orbitals hold 7.77 electrons, and dxy + dx²−y² − (dxz + dyz)/2 − dz² is −0.24, with z along the axis of Vzz. These counts move charge from anions to cations, so they compare only between sites with like neighbours, and to about 0.03 electron. A positive imbalance makes Vzz more positive, but uneven p orbitals, which aren't counted, often outweigh it."]}, "run_times": {"this_property": ["r²SCAN single point with electric field gradients, 2 runs (5 atoms): 15 s (1,728 k-points) and 26 s (4,000 k-points) on 4 vCPUs (AMD EPYC).", "r²SCAN single point (5 atoms, 864 k-points): 13 s on 4 vCPUs (AMD EPYC).", "Together these used 3.6 vCPU-minutes."]}}